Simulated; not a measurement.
{"formula": "Ba2YWO6", "space_group": "C2/m", "property": "phonon spectrum", "method": {"name": "harmonic phonons by finite displacements in r²SCAN+U", "program": "The DFT code for the forces and phonopy 4.13 for the interpolation, with our own scripts for the force constants and sums", "known_error": "In our tests of r²SCAN on magnetic insulators, mostly with a U, the highest optical frequency at Γ, without any longitudinal shift, was typically 1% from the measured one and at worst 35% (17 crystals), and the entropy, which lacks the spins' part, up to 22% too low (4)."}, "notes": ["The force constants are from frozen waves at 8 distinct wavevectors, on a superlattice that is at least 11 Å across.", "Its magnetic state has less symmetry than its space group, as has any distortion that comes with it, which can split modes, and where it makes two kinds of one named point, the softer is listed.", "The LO–TO splitting is from Born charges and ε∞ found by perturbation theory with PBEsol+U, on the crystal as relaxed in PBEsol+U, with a U of 6.2 eV on W, so the longitudinal modes and the highest frequency are less sure than the rest.", "The sums over the modes are given whether or not the crystal survives to each temperature, and leave out anharmonicity, thermal expansion and the spins' part.", "An instability between the calculated wavevectors could be missed, as could a weak one to a uniform strain.", "The Debye temperature is that of a Debye spectrum with the same mean frequency, and can lie far from the usual one, which rests on the sound waves.", "The dispersion's lines are in the reciprocal axes of the conventional cell, and run from Γ up to the wave that doubles the primitive cell. A point with * is interpolated, which is least sure for the lowest branches, and can make a real mode imaginary. At ζ = 0 the longitudinal modes have their shift for that direction. The moments make some equivalent directions unlike. Each line is only one of those, and its indices don't say which.", "Wavevectors q are in the reciprocal axes of the conventional cell. After ≡ comes the shortest equivalent one.", "The values leave out spin–orbit coupling.", "The remaining notes are on the crystal's structure and ground state.", "The gap in r²SCAN+U may be too narrow, but a U on Mo or W can also open a gap in a crystal that is really a metal.", "The magnetic orders were compared without spin–orbit coupling, which is strong on W, and can change which is lowest.", "r²SCAN+U can choose the wrong magnetic order, or give one to a crystal that really has none.", "A U can give moments to a compound with one d electron that really has none, as it does the metal SrVO₃, and VO₂, whose ions really pair."], "caution": "Some of these results are doubtful; see the notes after them.", "values": {"has_imaginary_modes": null, "highest_frequency_cm-1": 818, "optical_frequencies_at_gamma_cm-1": [18, 68, 89, 95, 99, 102, 105, 108, 113, 197, 206, 208, 209, 242, 242, 277, 295, 297, 301, 310, 333, 520, 521, 575, 579, 595, 818], "frequencies_at_zone_boundary_cm-1": {"q = (1, 0, 1/2)": [65, 72, 78, 84, 85, 95, 96, 110, 129, 131, 197, 202, 206, 206, 218, 225, 227, 251, 261, 262, 323, 337, 349, 413, 511, 517, 567, 586, 700, 807], "q = (1, 0, 0) ≡ (0, 1, 0)": [69, 77, 79, 81, 82, 85, 98, 110, 129, 146, 189, 200, 201, 203, 218, 220, 234, 242, 258, 273, 321, 336, 346, 415, 511, 516, 566, 581, 702, 807], "q = (0, 0, 1/2)": [71, 72, 80, 83, 84, 98, 101, 112, 118, 130, 198, 204, 205, 207, 212, 244, 257, 259, 283, 286, 323, 325, 380, 408, 508, 509, 574, 602, 723, 803], "q = (1/2, 1/2, 1/2)": [73, 80, 80, 82, 85, 87, 125, 130, 134, 142, 157, 162, 191, 206, 217, 226, 249, 269, 270, 300, 302, 316, 359, 392, 536, 560, 575, 584, 738, 793], "q = (1/2, 1/2, 0)": [76, 79, 82, 84, 84, 86, 131, 132, 133, 137, 156, 163, 191, 210, 224, 226, 236, 263, 264, 277, 308, 314, 366, 395, 536, 559, 573, 584, 740, 796]}, "dispersion_cm-1": {"(ζ, 0, 0)": {"ζ = 0": [0, 0, 0, 18, 68, 89, 99, 102, 102, 105, 113, 125, 201, 206, 208, 236, 242, 261, 286, 297, 301, 310, 333, 380, 521, 537, 579, 595, 708, 818], "ζ = 1/2*": [68, 71, 79, 89, 90, 96, 118, 133, 134, 143, 152, 155, 196, 212, 217, 227, 244, 261, 283, 288, 292, 302, 380, 388, 526, 548, 573, 586, 748, 800], "ζ = 1": [69, 77, 79, 81, 82, 85, 98, 110, 129, 146, 189, 200, 201, 203, 218, 220, 234, 242, 258, 273, 321, 336, 346, 415, 511, 516, 566, 581, 702, 807]}, "(0, ζ, 0)": {"ζ = 0": [0, 0, 0, 18, 68, 89, 95, 99, 102, 105, 108, 133, 197, 208, 209, 237, 242, 254, 277, 295, 301, 310, 333, 383, 520, 575, 579, 595, 665, 818], "ζ = 1/2*": [45, 55, 77, 88, 91, 94, 97, 106, 113, 121, 140, 153, 201, 204, 214, 219, 241, 250, 257, 279, 320, 328, 338, 398, 518, 555, 570, 583, 686, 810], "ζ = 1": [69, 77, 79, 81, 82, 85, 98, 110, 129, 146, 189, 200, 201, 203, 218, 220, 234, 242, 258, 273, 321, 336, 346, 415, 511, 516, 566, 581, 702, 807]}, "(0, 0, ζ)": {"ζ = 0": [0, 0, 0, 18, 68, 89, 99, 102, 105, 108, 113, 120, 197, 206, 208, 241, 242, 266, 294, 297, 301, 310, 333, 379, 520, 521, 579, 595, 726, 818], "ζ = 1/4*": [51, 59, 83, 88, 91, 95, 104, 112, 116, 132, 137, 158, 205, 216, 220, 228, 244, 247, 289, 291, 317, 321, 356, 393, 526, 527, 582, 610, 753, 808], "ζ = 1/2": [71, 72, 80, 83, 84, 98, 101, 112, 118, 130, 198, 204, 205, 207, 212, 244, 257, 259, 283, 286, 323, 325, 380, 408, 508, 509, 574, 602, 723, 803]}}, "density_of_states": {"bin_width_cm-1": 50, "percent_of_modes": [1, 19, 15, 7, 15, 11, 6, 5, 1, 0, 6, 7, 0, 1, 3, 1, 2]}, "mean_frequency_cm-1": 278, "mean_frequency_by_element_cm-1": {"Ba": 94, "Y": 210, "W": 187, "O": 366}, "debye_temperature_of_the_mean_frequency_K": 534, "widest_gap_cm-1": 93, "branch_groups": [{"branches": 24, "range_cm-1": [0, 415], "kinetic_energy_percent": {"O": 51, "Ba": 25, "Y": 12, "W": 12}}, {"branches": 4, "range_cm-1": [508, 611], "kinetic_energy_percent": {"O": 98}}, {"branches": 1, "range_cm-1": [663, 754], "kinetic_energy_percent": {"O": 96}}, {"branches": 1, "range_cm-1": [793, 818], "kinetic_energy_percent": {"O": 99}}], "zero_point_energy_meV_per_atom": 51.7, "vibrational_free_energy_meV_per_atom": {"50 K": 51, "100 K": 49, "200 K": 34, "298 K": 11, "600 K": -98, "1000 K": -300}, "vibrational_entropy_J_per_K_mol_atoms": {"50 K": 2.6, "100 K": 8.3, "200 K": 18.6, "298 K": 26.3, "600 K": 42.0, "1000 K": 54.4}, "isochoric_heat_capacity_J_per_K_mol_atoms": {"50 K": 5.3, "100 K": 11.5, "200 K": 17.9, "298 K": 20.8, "600 K": 23.7, "1000 K": 24.5}, "isochoric_specific_heat_at_298_K_J_per_g_K": 0.324, "mean_on_site_force_constant_N_per_m": {"Ba": 87, "Y": 263, "W": 521, "O": 165}, "rms_displacement_along_one_axis_at_298_K_Å": null, "rms_displacement_along_one_axis_at_0_K_Å": null, "rms_displacement_by_axis_at_298_K_Å": null}, "structure": {"cell": {"a": 8.467, "b": 8.5, "c": 5.923, "beta": 135.49}, "sites": [["Ba", "4g", 0, 0.2512, 0], ["Y", "2c", 0, 0, 0.5], ["W", "2d", 0, 0.5, 0.5], ["O", "4h", 0, 0.2623, 0.5], ["O", "4i", 0.2496, 0, 0.04], ["O", "4i", 0.2832, 0, 0.5416]], "relaxed_in": "r²SCAN+U (U = 3 eV on W)", "starting_structure": "a calculated one from the Alexandria database"}, "ground_state": {"method": "r²SCAN+U", "program": "dft", "energy_above_hull_meV_per_atom": 0, "magnetic_order": "antiferromagnetic"}, "notes_on_the_results": {"notes": ["The mode of 18 cm⁻¹ at Γ is within the calculation's noise of zero, and so might be imaginary.", "The optical frequencies at Γ are without the shift of the longitudinal modes, which takes none above the highest.", "The zone's boundary is listed only where a wave doubles the cell. The softest mode there has 65% of its kinetic energy on O and 35% on Ba. O moves furthest.", "A mode at Γ or on the zone's boundary is too soft, beside the calculation's noise, to be sure of its frequency or that it's real, so the displacements are unsettled and may be far off, and the sums at 50 to 200 K are less sure than the rest.", "The forces are those of its calculated antiferromagnetic order at 0 K.", "The remaining notes are on the crystal's structure and ground state.", "The lowest calculated mixture of competing phases rests on the fitted energy of W, with which that metal's compounds are usually off by 0.1 eV for each of its atoms, and seldom by over 0.3. Alloys and other metal-rich compounds of W are left out in r²SCAN+U, and one of them might lower the mixture."]}, "run_times": {"this_property": ["r²SCAN+U single point, 151 runs (spin-polarised): from 31 s (20 atoms, 96 k-points) to 2.4 min (40 atoms, 48 k-points) on 16 vCPUs (AMD EPYC), summing to 3.9 h.", "PBEsol+U single point, 4 runs (20 atoms, spin-polarised): from 13 s (24 k-points, light settings) to 23 s (36 k-points) on 4 vCPUs (AMD EPYC), summing to 68 s.", "PBEsol+U search for the lowest filling of the orbitals, 2 runs (20 atoms, 8 k-points, spin-polarised, light settings): 7 to 76 s each on 4 vCPUs (AMD EPYC).", "PBEsol+U relaxation, 2 runs (20 atoms, spin-polarised): 23 s (150 k-points, 2 steps) and 31 s (36 k-points, 9 steps) on 16 vCPUs (AMD EPYC).", "PBEsol+U single point with band energies, 2 runs (20 atoms, 150 k-points, spin-polarised): 37 s (bands at 60 k-points) and 57 s (bands at 132 k-points) on 16 vCPUs (AMD EPYC).", "PBEsol+U DFPT permittivity and Born charges with their ground state (20 atoms, 60 k-points, further k-points of its own for the field's response, spin-polarised): 2.2 min on 16 vCPUs (AMD EPYC).", "phonopy, phonon spectrum and thermal properties from given force constants (10 atoms): 4 s on 4 vCPUs (AMD EPYC).", "phonopy, phonon density of states from given force constants (10 atoms): 3 s on 4 vCPUs (AMD EPYC).", "phonopy, phonon dispersion from given force constants (10 atoms): 2 s on 4 vCPUs (AMD EPYC).", "Together these used 64 vCPU-hours."]}}